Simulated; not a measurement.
{"formula": "LaFeCoGe2", "space_group": "I-4m2", "property": "magnetic ordering temperature, exchange couplings and magnons", "method": {"name": "r²SCAN linear response, with a classical Monte Carlo", "program": "The DFT code and UppASD 6.0.2"}, "notes": ["The spins are turned slightly, with all the electrons free to relax, and the energy is mapped on E = −Σ J e·e over pairs of unit vectors, so a positive J favours parallel spins.", "The model leaves out anisotropy, which can hold a collinear order against a small gain.", "The Curie–Weiss temperature is much rougher than an ordering temperature, and can have the wrong sign where couplings compete.", "A coupling's neighbours are the number of such pairs that an atom of its first site has, on average.", "The remaining notes are on the crystal's structure and ground state.", "r²SCAN puts the magnetic metals Cr, Fe and Co too low in energy beside many of their compounds, so one that has been made can seem unstable, most of all where that element is among its competing phases.", "r²SCAN can give a metal moments that are too large, or that the real one lacks, and can choose the wrong order."], "caution": "Some of these results are doubtful; see the notes after them.", "values": {"neel_temperature_K": null, "mean_field_temperature_K": null, "curie_weiss_temperature_K": -482, "model_keeps_the_order": false, "magnon_bandwidth_meV": null, "mean_spins_with_what_they_induce_μB": {"Fe": 2.56, "Co": 1.37}, "chief_couplings": [{"pair": "Fe–Co", "distance_Å": 2.94, "neighbours": 2, "spins": "opposed", "J_meV": -59.3}, {"pair": "Fe–Co", "distance_Å": 2.94, "neighbours": 2, "spins": "parallel", "J_meV": 19.1}, {"pair": "Fe–Co", "distance_Å": 5.19, "neighbours": 2, "spins": "opposed", "J_meV": 5.8}, {"pair": "Fe–Co", "distance_Å": 6.65, "neighbours": 8, "spins": "parallel", "J_meV": 1.8}, {"pair": "Fe–Fe", "distance_Å": 4.15, "neighbours": 4, "spins": "opposed", "J_meV": -22.9}, {"pair": "Fe–Fe", "distance_Å": 5.87, "neighbours": 2, "spins": "parallel", "J_meV": 7.4}, {"pair": "Fe–Fe", "distance_Å": 5.87, "neighbours": 2, "spins": "parallel", "J_meV": 1.9}, {"pair": "Co–Co", "distance_Å": 4.15, "neighbours": 4, "spins": "opposed", "J_meV": -10.2}]}, "structure": {"cell": {"a": 4.151, "c": 10.388}, "sites": [["La", "2a", 0, 0, 0], ["Fe", "2c", 0, 0.5, 0.25], ["Co", "2d", 0, 0.5, 0.75], ["Ge", "4e", 0, 0, 0.3682]], "relaxed_in": "r²SCAN", "starting_structure": "a calculated one from the Alexandria database"}, "ground_state": {"method": "r²SCAN", "program": "dft", "energy_above_hull_meV_per_atom": 79, "magnetic_order": "antiferromagnetic"}, "notes_on_the_results": {"notes": ["With all its spins parallel, the crystal lies 50 meV per spin above this order in r²SCAN, which is far less than in the model. So its spins don't follow the model, and none of these values can be relied on.", "In this calculation it is a metal.", "All of one atom's couplings add up to: Fe +262, Co +202 meV. In such a sum each counts as positive where it favours this order. The model fades them out between 12 and 24 Å, and each sum is of the faded ones, though the chief couplings are given whole. Pairs that the crystal's symmetry relates have different couplings in this order, which no Heisenberg model on a rigid lattice would give. One cause may be that the order strains the cell, so that the pairs' lengths differ from those listed by up to 0.05 Å. The couplings are therefore averaged, and then add up to: Fe +109, Co +43.2 meV. In the model, parallel spins lie 100 meV per spin above this order, with the structure held.", "Cooled in UppASD, the model ends in a spiral or canted state, 2.1 meV per spin below this order. That gain is 5.1% of the cooled state's energy. In that state the Fe–Co pairs at 2.94 Å that are parallel in this order have a mean cosine of −0.14, and the Co–Co pairs at 4.15 Å that are opposed in this order have a mean cosine of +0.22. That is for the averaged couplings. With those that were calculated, a small turn lowers this order's energy.", "In a classical Monte Carlo (UppASD) the cooled state orders at 233 K, against 444 K in mean field. Since that state isn't the collinear order that was calculated, neither of its temperatures is given as a value. Couplings from small turns may not hold so far from the calculated order, so they suggest only that turning some spins would lower it.", "The response is on a k-mesh of 675 points, with a smearing of 0.1 eV.", "A metal's distant couplings converge slowly. In our test on 142 metals of up to 16 atoms, by the force theorem, a k-mesh 1.5 times as fine, with the couplings faded out by 36 Å, changed the mean-field temperature by a median 1%. It changed those stiffnesses and magnon speeds that we would give as values by a median 3%, and one in ten by over 14%, and it reversed the order's stability against small turns in 9 of the metals.", "The remaining notes are on the crystal's structure and ground state.", "In its magnetic order, a distortion strains the crystal by up to 0.8%, which is averaged out in the structure that is given."]}, "run_times": {"this_property": ["r²SCAN single point (10 atoms, 96 k-points, spin-polarised, light settings): 16 s on 4 vCPUs (AMD EPYC).", "r²SCAN single point with exchange couplings (10 atoms, 675 k-points, spin-polarised): 15 min on 16 vCPUs (Intel Xeon).", "UppASD, classical Heisenberg Monte Carlo temperature scan with the model's ground state (4 spins and 2,592 couplings per cell, supercells of some thousands of spins): 5.7 min on 4 vCPUs (AMD EPYC).", "Together these used 4.4 vCPU-hours."]}}